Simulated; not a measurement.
{"material": "A free film of monoclinic (P2₁/c) Hf0.5Zr0.5O2 with (111) faces, 5 layers of cations thick, at its crystal's own lattice, with 6 × (H2O taken up) on each face of the cell", "series": ["A free film of monoclinic (P2₁/c) Hf0.5Zr0.5O2 with (111) faces, 5 layers of cations thick, at its crystal's own lattice, with both faces ended alike. What changes is the ending.", "A free film of a compound in the phase monoclinic (P2₁/c) with (111) faces, 5 layers of cations thick, at its crystal's own lattice, with 6 × (H2O taken up) on each face of the cell. What changes is the compound.", "A free film of Hf0.5Zr0.5O2 with faces that come from the fluorite cube's {111}, 5 layers of cations thick, at its crystal's own lattice, with 6 × (H2O taken up) on each face of the cell. What changes is the phase and its face.", "A free film of monoclinic (P2₁/c) Hf0.5Zr0.5O2 with (111) faces, 5 layers of cations thick, at its crystal's own lattice, with n × (H2O taken up) on each face of the cell. What changes is the number n."], "method": "Plane-wave PAW DFT in VASP 6.6.1, with static nuclei and a 600 eV cutoff, on a neutral periodic film of Hf10Zr10O52H24 with 14 Å of vacuum and a dipole correction. It was cut from the crystal's r²SCAN+rVV10 structure (indexed on a cell of 5.107, 5.209 and 5.268 Å at 90.0°, 99.2° and 90.0°), with a face of 7.295 × 7.409 Å at 115.0°. Hf and Zr fill alternate planes, which cross the film. Energies are on a 1×2 k-mesh that is shifted off Γ. Levels are on a 2×2 one with Γ, which can miss a band's edge, and so are HSE06's energies, as differences from r²SCAN+rVV10's. One-shot HSE06 is HSE06's energy and levels on r²SCAN+rVV10's orbitals, without self-consistency. There is no vibrational energy, substrate or electrode. The learned potential PET-MAD, with an electrostatic term of ours, relaxed 1701 arrangements of a face on 1 cut of the crystal, with the inside held, and then 48 whole films. It also relaxed 1 start made from the forms that like films take at another thickness or strain, in a smaller cell or in a like compound, or from its own with Hf and Zr exchanged. This film comes from such a start. With steps from PET-MAD, r²SCAN+rVV10 relaxed 6 structures, and this is the lowest that keeps the phase. The others ended +0.36, +0.36, +0.37, +0.39 and +0.40 eV from it. No larger cell was searched, and no other phase unless this film or a like one fell into it. Every atom was free, with no symmetry. The other functionals' values are single points on that structure and on its crystal's. By our own marks, a film keeps its phase if at most a twentieth of its middle layers' bonds break, as few are new, and as vectors they lie within 0.42 Å of the crystal's on average. A bond that moves by over 1.2 Å counts as broken.", "known_errors": ["r²SCAN+rVV10's adsorption energies of water, with no vibrations, against 10 heats measured on oxides' powders: 39% off on average (our mark is 25%), and 10 are too large in size; the changes between them are 59% off (mark 50%), and 26 of 33 go the right way. This missed our marks.", "r²SCAN+rVV10's adsorption energies of water and ammonia, with no vibrations, against 6 from thermal desorption off single faces of TiO2 and MgO: 24% off on average (our mark is 25%), and 5 are too large in size; the changes between them are 40% off (mark 50%), and 6 of 6 go the right way. This met our marks.", "r²SCAN+rVV10's surface energies with water, against 7 measured on powders: 62% off on average (our mark is 25%), and 0 are too large in size; the changes between them are 92% off (mark 50%), and 13 of 17 go the right way. This missed our marks.", "The crystals' ionisation energies in HSE06, one-shot or self-consistent, against 9 from photoemission on oxides and GaN: 7% off on average (our mark is 10%), and 3 are too large in size; the changes between them are 71% off (mark 50%), and 24 of 27 go the right way. This missed our marks.", "A search with twice the effort, from another seed, found a lower form, by over 0.02 J/m², in 3 of 34 films with an ending or moved ions that keep their phase. The largest gain was 0.09 J/m², or 8% of their mean surface energy.", "The records give the forms so found, but a film with no such start may have missed as much.", "With hydrogen on the faces, the levels depend on which of several nearly tied arrangements is lowest. In 33 of our first 94 watered films with several forms, those within 0.1 eV of each other differed by over 0.5 eV in the vacuum's step, and by up to 1.9 eV, or 30% of an ionisation energy.", "In PBEsol, Quantum ESPRESSO's energies for each area differ from VASP's by 1.1% on average, in 82 of our bare films.", "On average over the 306 of our bare Hf0.5Zr0.5O2 films that had both, one-shot HSE06 differs from self-consistent HSE06 by 0.2% in the energy for each area, +0.05 eV (+0.6%) in the ionisation energy and +0.13 eV (+2.4%) in the gap."], "doubts": ["Some of these results are doubtful; see the notes after them."], "thickness_at_the_crystal's_density_nm": 1.41, "r²SCAN+rVV10_phase": "Of the 64 bonds that its middle has as cut, it has broken 0, and it has made 0 new. As vectors they lie 0.03 Å from the crystal's. The coordination there is 6.7. So it keeps its phase.", "energies": {"about": "The film's energy over that of its crystal and the gases, for the area of its two faces, so it's their mean. The cell takes up 12 H2O, as free molecules at 0 K.", "surface_energy_J_per_m2": {"r²SCAN+rVV10": -0.731, "r²SCAN": -0.692, "PBEsol": -0.78, "LDA": -1.321, "one-shot HSE06": -0.472}, "the_compound's_usual_phase": "monoclinic (P2₁/c)", "the_film's_energy_over_that_phase's_crystal_and_the_gases_meV_per_cation": {"r²SCAN+rVV10": -223.5, "r²SCAN": -211.5, "PBEsol": -238.5, "LDA": -403.8, "one-shot HSE06": -144.3}, "coverage": "12.25 × (H2O taken up) per nm²", "energy_of_the_change_from_the_bare_film_eV": {"for": "each (H2O taken up)", "r²SCAN+rVV10": -1.21, "r²SCAN": -1.071, "PBEsol": -1.08, "LDA": -1.477, "one-shot HSE06": -0.9, "methods_agree_on_the_sign": "yes"}}, "r²SCAN+rVV10_stress": {"about": "The film's stress beyond its crystal's, as the mean of its two faces. It's positive where a face would shrink, and x is along the cell's first axis.", "surface_stress_N_per_m": {"xx": 0.42, "yy": -1.48, "xy": -0.11}}, "levels_eV": {"the_top's_vacuum_over_the_bottom's": {"r²SCAN+rVV10": 0.02, "r²SCAN": 0.02, "PBEsol": 0.03, "LDA": 0.01}, "about_the_edges": "Against the vacuum beside each face. The film's own edges are its last filled and first empty levels, wherever in the film they lie. The crystal's edges are those of the bulk, placed by the mean potential at the middle layers' cations, so they leave out surface states and confinement.", "the_film's_own_edges": {"r²SCAN+rVV10": {"top": {"ionisation_energy": 5.95, "electron_affinity": 1.47}, "bottom": {"ionisation_energy": 5.93, "electron_affinity": 1.45}, "gap": 4.48}, "one-shot HSE06": {"top": {"ionisation_energy": 6.68, "electron_affinity": 1.01}, "bottom": {"ionisation_energy": 6.67, "electron_affinity": 1.0}, "gap": 5.67}}, "the_crystal's_edges": {"r²SCAN+rVV10": {"top": {"ionisation_energy": 5.85, "electron_affinity": 1.58}, "bottom": {"ionisation_energy": 5.83, "electron_affinity": 1.56}, "gap": 4.27}, "one-shot HSE06": {"top": {"ionisation_energy": 6.58, "electron_affinity": 1.13}, "bottom": {"ionisation_energy": 6.56, "electron_affinity": 1.12}, "gap": 5.45}}, "change_in_the_crystal's_ionisation_energy_from_the_bare_film_as_the_faces'_mean": {"r²SCAN+rVV10": -1.44, "one-shot HSE06": -1.44, "methods_agree_on_the_sign": "yes"}}, "r²SCAN+rVV10_structure": {"about": "Coordinations are Hoppe's effective ones, with their weighted bond lengths. An anion's charge is Bader's, with its hydrogens'. A face's anions are those down to 1.2 Å under its outer layer of cations.", "space_group_within_0.05_A": "P1", "its_cut_leaves_two_like_faces": true, "the_crystal": {"coordination": 6.7, "bond_A": 2.134, "bader_charge_e": 2.66, "anions": ["4 O on 3 cations at 2.09 Å, -1.31 e", "4 O on 4 cations at 2.20 Å, -1.36 e"]}, "layers_of_cations_from_the_top": {"coordination": [6.8, 6.8, 6.7, 6.8, 6.8], "bond_A": [2.135, 2.137, 2.131, 2.136, 2.135], "bader_charge_e": [2.68, 2.67, 2.66, 2.67, 2.68]}, "each_face's_anions_and_any_foreign_ones_inside": {"top": ["4 O on 3 cations at 2.10 Å, -1.30 e", "1 O on 4 cations at 2.19 Å, -1.35 e", "2 OH on 1 cation at 2.15 Å, -0.70 e", "4 OH on 2 cations at 2.17 Å, -0.70 e", "1 OH2 on 0 cations, +0.01 e", "2 OH2 on 1 cation at 2.27 Å, -0.00 e"], "bottom": ["4 O on 3 cations at 2.10 Å, -1.30 e", "1 O on 4 cations at 2.19 Å, -1.35 e", "2 OH on 1 cation at 2.12 Å, -0.70 e", "4 OH on 2 cations at 2.16 Å, -0.69 e", "1 OH2 on 0 cations, +0.02 e", "2 OH2 on 1 cation at 2.24 Å, +0.01 e"]}, "cell_A": [[7.295, 0.0, 0.0], [-3.13, 6.715, 0.0], [0.0, 0.0, 33.3]], "fractional_positions": {"H": "0.4357 0.8781 0.7903; 0.1163 0.7274 0.7682; 0.6065 0.6669 0.7641; 0.2224 0.0331 0.7628; 0.5741 0.2491 0.7523; 0.9986 0.5262 0.7479; 0.1231 0.1838 0.7479; 0.2278 0.4763 0.7148; 0.0175 0.3214 0.7056; 0.7011 0.4115 0.7011; 0.3912 0.2571 0.6883; 0.5305 0.5865 0.6834; 0.6736 0.9090 0.3159; 0.8085 0.2351 0.3108; 0.4951 0.0850 0.2987; 0.1989 0.2040 0.2898; 0.9894 0.0327 0.2859; 0.2076 0.9758 0.2524; 0.0773 0.3214 0.2502; 0.6242 0.2524 0.2467; 0.5976 0.8365 0.2372; 0.9804 0.4749 0.2366; 0.0850 0.7749 0.2324; 0.7661 0.6285 0.2097", "O": "0.3589 0.8830 0.7673; 0.9764 0.6404 0.7587; 0.0974 0.0453 0.7555; 0.6621 0.7717 0.7447; 0.1059 0.3829 0.7288; 0.5798 0.2228 0.7242; 0.8164 0.0188 0.6923; 0.2165 0.8611 0.6909; 0.7572 0.5383 0.6843; 0.4229 0.6303 0.6785; 0.3055 0.2396 0.6649; 0.9905 0.3627 0.6508; 0.5410 0.0297 0.6487; 0.9413 0.8479 0.6415; 0.1839 0.6876 0.6107; 0.5712 0.5118 0.6065; 0.1289 0.1696 0.5994; 0.7828 0.2775 0.5889; 0.6883 0.9034 0.5790; 0.3503 0.0122 0.5696; 0.9013 0.6680 0.5633; 0.2966 0.5032 0.5581; 0.5380 0.3381 0.5260; 0.9358 0.1654 0.5199; 0.4829 0.8205 0.5139; 0.1519 0.9333 0.5052; 0.0510 0.5582 0.4940; 0.7135 0.6708 0.4858; 0.2616 0.3249 0.4780; 0.6601 0.1587 0.4729; 0.9016 0.9935 0.4407; 0.2962 0.8236 0.4348; 0.8462 0.4796 0.4301; 0.5130 0.5878 0.4203; 0.4220 0.2148 0.4100; 0.0669 0.3225 0.4001; 0.6262 0.9786 0.3916; 0.0140 0.8085 0.3883; 0.2579 0.6496 0.3571; 0.6581 0.4647 0.3493; 0.2065 0.1290 0.3490; 0.8946 0.2512 0.3341; 0.7795 0.8635 0.3211; 0.4404 0.9588 0.3153; 0.9824 0.6322 0.3074; 0.3808 0.4758 0.3061; 0.6182 0.2785 0.2748; 0.1015 0.1233 0.2693; 0.5379 0.7279 0.2556; 0.1052 0.4611 0.2436; 0.2257 0.8587 0.2420; 0.8414 0.6219 0.2328", "Zr": "0.5095 0.9196 0.7100; 0.9315 0.8227 0.7073; 0.2820 0.4636 0.6245; 0.8546 0.5337 0.6222; 0.6503 0.1170 0.5394; 0.2156 0.1916 0.5371; 0.0118 0.7741 0.4553; 0.5757 0.8450 0.4516; 0.3720 0.4201 0.3693; 0.9378 0.5069 0.3686", "Hf": "0.2594 0.9868 0.6304; 0.8259 0.0721 0.6295; 0.6212 0.6473 0.5475; 0.1861 0.7196 0.5438; 0.9814 0.3017 0.4620; 0.5478 0.3769 0.4598; 0.3430 0.9597 0.3770; 0.9165 0.0314 0.3748; 0.2689 0.6764 0.2921; 0.6904 0.5786 0.2894"}}, "notes_on_the_results": {"doubts": ["It lies on another cut of the crystal than the one that breaks the fewest bonds, on which it ended higher or left its phase. Its cut leaves part of a rumpled layer on each face, so each of its layers here joins parts of two. Like films may lie on either cut, and a difference between them can be mainly due to that.", "The bare film that its change counts from lies on another cut of the crystal, so that change includes rearranging the film from one cut to the other.", "Some of its molecules are on no cation, and can turn at little cost, so its levels and the vacuum's step are those of just one of many nearly tied arrangements."]}, "run_times": ["a crystal's r²SCAN+rVV10 relaxation in VASP, with steps from PET-MAD (12 atoms): 255 s on 16 vCPUs (AMD EPYC).", "a search of the faces with the learned potential PET-MAD, 5 runs (60 to 96 atoms): 207 to 2,855 s each on 16 vCPUs (AMD EPYC, Intel Xeon).", "a film's r²SCAN+rVV10 relaxation in VASP, with steps from PET-MAD (60 atoms): 554 s on 16 vCPUs (Intel Xeon).", "a film's r²SCAN+rVV10 relaxation in VASP, with steps from PET-MAD, 7 runs (96 atoms): 849 to 2,312 s each on 32 vCPUs (AMD EPYC, Intel Xeon).", "relaxations with the learned potential PET-MAD, 4 runs (60 to 96 atoms): 35 to 81 s each on 8 vCPUs (AMD EPYC, Intel Xeon).", "a film's single points in VASP, in r²SCAN+rVV10, r²SCAN, PBEsol and the LDA, with Bader's charges by critic2 (96 atoms): 1,049 s on 32 vCPUs (Intel Xeon).", "a film's one-shot HSE06 single point in VASP, after one in r²SCAN+rVV10 (96 atoms): 1,406 s on 32 vCPUs (Intel Xeon).", "a crystal's single points in VASP, in r²SCAN+rVV10, r²SCAN, PBEsol and the LDA, with Bader's charges by critic2 (12 atoms): 268 s on 8 vCPUs (AMD EPYC).", "a crystal's one-shot HSE06 single point in VASP, after one in r²SCAN+rVV10, 2 runs (12 atoms): 210 to 264 s each on 8 vCPUs (AMD EPYC).", "a crystal's single points in VASP, in r²SCAN+rVV10, r²SCAN, PBEsol and the LDA, with Bader's charges by critic2 (12 atoms): 322 s on 16 vCPUs (AMD EPYC).", "a film's single points in VASP, in r²SCAN+rVV10, r²SCAN, PBEsol and the LDA, with Bader's charges by critic2 (60 atoms): 1,154 s on 16 vCPUs (Intel Xeon).", "a film's one-shot HSE06 single point in VASP, after one in r²SCAN+rVV10 (60 atoms): 1,545 s on 16 vCPUs (AMD EPYC).", "a molecule's r²SCAN+rVV10 relaxation in VASP, and its single points in the other functionals (3 atoms): 457 s on 16 vCPUs (AMD EPYC)."]}